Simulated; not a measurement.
{"formula": "Sc2Mg3Al3", "space_group": "Pm", "property": "relaxed structure and formation energy", "method": {"name": "r²SCAN", "program": "dft", "known_error": "On alloys and other crystals with few anions or none in our tests, it missed measured formation enthalpies by 0.05 eV per atom and volumes by 1.5% on average. Its competing phases and elements may have used any of our builds. Put on one zero, their energies agreed within 0.13 meV per atom in nine of ten, but about one magnetic run in fifty ended in another state."}, "notes": ["The hull is built from a list of measured and predicted phases of these elements, in the same method. Most of those were relaxed by a learned potential and then loosely by DFT, which in a few left the potential's cell as it was.", "In our tests the cohesive energies of 22 transition metals missed by 0.4 eV per atom on average, and a compound carries its elements' errors in proportion.", "The states at the Fermi level are averaged over about 0.1 eV.", "A label such as Sc1 counts that element's sites, in the structure's order.", "The formation energy is relative to hcp Sc (ferromagnetic in r²SCAN, unlike the real metal; the moments lower that metal by about 40 meV per Sc atom), hcp Mg and fcc Al.", "Our list of phases has no other structure of this formula, so none was compared."], "values": {"formation_energy_eV_per_atom": -0.241, "energy_above_hull_meV_per_atom": 77, "cohesive_energy_eV_per_atom": 3.24, "band_gap_eV": 0.0, "states_at_fermi_level_per_eV_per_atom": 0.51, "unenhanced_sommerfeld_coefficient_mJ_per_K2_per_mol_of_atoms": 1.21, "density_g_per_cm3": 2.59, "volume_Å3_per_atom": 19.5, "magnetic_order": "none", "dimensions_of_bonding": 3, "is_polar": true, "nearest_neighbours_Å": {"Mg–Al": 2.93, "Mg–Mg": 2.95, "Sc–Al": 2.95}, "neighbours": {"Sc1 and Sc2": "6 Al at 2.95 to 3.07 Å and 6 Mg at 3.00 to 3.18 Å [anticuboctahedron]", "Mg1": "6 Al at 2.93 to 3.10 Å, 2 Mg at 2.95 and 3.03 Å and 4 Sc (2 at 3.06, 1 at 3.11 and 1 at 3.13 Å) [anticuboctahedron]", "Mg2": "4 Mg (1 at 2.95, 2 at 2.96 and 1 at 3.03 Å), 4 Sc (1 at 3.00, 2 at 3.04 and 1 at 3.10 Å) and 4 Al (2 at 3.00, 1 at 3.03 and 1 at 3.21 Å) [anticuboctahedron]", "Mg3": "2 Mg at 2.96 Å, 6 Al at 2.97 to 3.10 Å and 4 Sc (3 at 3.06 and 1 at 3.18 Å) [anticuboctahedron]", "Al1": "4 Sc (1 at 2.95, 2 at 2.96 and 1 at 3.03 Å), 6 Mg at 2.97 to 3.21 Å and 2 Al at 3.02 Å [anticuboctahedron]", "Al2": "4 Mg (2 at 2.93, 1 at 2.98 and 1 at 3.00 Å), 4 Al (1 at 3.00, 2 at 3.02 and 1 at 3.24 Å) and 4 Sc (2 at 3.01, 1 at 3.02 and 1 at 3.07 Å) [anticuboctahedron]", "Al3": "6 Mg (2 at 2.97, 3 at 3.00 and 1 at 3.10 Å), 4 Sc (3 at 2.99 and 1 at 3.00 Å) and 2 Al at 3.00 and 3.24 Å [anticuboctahedron]"}, "lowest_mixture_of_other_formulas": [{"formula": "ScAl2", "space_group": "Fd-3m", "share_of_atoms": 0.469, "formation_energy_eV_per_atom": -0.53, "structure_is_from": "the Materials Project"}, {"formula": "Mg", "share_of_atoms": 0.344}, {"formula": "Sc3MgAl2", "space_group": "P-3m1", "share_of_atoms": 0.188, "formation_energy_eV_per_atom": -0.37, "structure_is_from": "our own calculations"}], "energy_above_that_mixture_meV_per_atom": 77}, "structure": {"cell": {"a": 5.978, "b": 4.84, "c": 6.096, "beta": 117.8}, "sites": [["Sc", "1a", 0, 0, 0], ["Sc", "1b", 0.3314, 0.5, 0.7031], ["Mg", "1a", 0.4964, 0, 0.5067], ["Mg", "1a", 0.9884, 0, 0.5032], ["Mg", "1b", 0.8267, 0.5, 0.1885], ["Al", "1a", 0.5028, 0, 0.0188], ["Al", "1b", 0.3341, 0.5, 0.2005], ["Al", "1b", 0.8199, 0.5, 0.6767]], "relaxed_in": "r²SCAN", "before_relaxation": {"source": "a calculated one from the Open Quantum Materials Database", "space_group": "Pm", "cell": {"a": 5.988, "b": 4.875, "c": 6.106, "beta": 118.21}, "sites": [["Sc", "1a", 0, 0, 0], ["Sc", "1b", 0.3382, 0.5, 0.7011], ["Mg", "1a", 0.4987, 0, 0.504], ["Mg", "1a", 0.9939, 0, 0.5056], ["Mg", "1b", 0.8304, 0.5, 0.1904], ["Al", "1a", 0.5034, 0, 0.0159], ["Al", "1b", 0.3334, 0.5, 0.1947], ["Al", "1b", 0.8281, 0.5, 0.68]]}}, "notes_on_the_results": {"notes": ["DFT reaches this structure both by itself and after a learned potential has taken the relaxation's first steps. No distortion of lower symmetry was looked for, except any that an order of spins or orbitals brings, so the crystal may be unstable against one.", "No lower state came from starting with parallel or opposed spins."]}, "run_times": {"relaxation_and_ground_state": ["The learned potential PET-MAD, first guess at the structure, which DFT may not use (8 atoms): 12 s on 4 vCPUs (AMD EPYC).", "r²SCAN single point, 8 runs (8 atoms): from 11 s (216 k-points, light settings) to 22 s (216 k-points, spin-polarised, light settings) on 4 vCPUs, summing to 2.2 min.", "r²SCAN single point, 5 runs: from 6 s to 12 s (both of those: 16 atoms, 108 k-points, spin-polarised, light settings) on 16 vCPUs (AMD EPYC), summing to 50 s.", "r²SCAN relaxation, 2 runs (8 atoms): 15 s (240 k-points, 7 steps) and 17 s (576 k-points, 4 steps) on 16 vCPUs (AMD EPYC).", "r²SCAN relaxation (8 atoms, 90 k-points, 5 steps): 14 s on 4 vCPUs (Intel Xeon).", "r²SCAN single point with band energies (8 atoms, 288 k-points, bands at 416 k-points): 16 s on 16 vCPUs (AMD EPYC).", "Together these used 37 vCPU-minutes."]}}